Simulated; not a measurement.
{"fragment": "MoF", "formula": "MoF", "face": "tetragonal MoSi₂(110)", "about": "Part of a network of reactions for the thermal atomic layer deposition of MoSi2 on itself. The slab was cut from the crystal at rev-vdW-DF2's lattice (a = 3.215, c = 7.867 Å), and is 6.8 Å thick, with its lowest 50% of atoms held and Mo and Si outermost. In rev-vdW-DF2 its surface energy is 8% above that of the lowest face that was tried, (112), at chemical potentials midway between those of the film's equilibria with its two neighbouring solids. In rev-vdW-DF2's tests of this slab with Cl, CO and an adatom, a finer k-mesh than the energies' moved an energy of adsorption by up to 0.005 eV (0.2%), a wider cell (where the site was the same) by 0.007 eV (0.3%), and more held layers by 0.04 eV (2.1%), where the percentages are of those energies' mean size. The film is taken to be this form of the crystal, though it may grow in another, or be amorphous.", "method": "Plane-wave PAW DFT. rev-vdW-DF2 made the structures and vibrations, from starts that learned potentials proposed, and r²SCAN+rVV10, optB88-vdW and RPBE are single points on those structures. optB88-vdW is close kin to rev-vdW-DF2, so their agreement shows little, and RPBE has no dispersion, so it binds large fragments too weakly. A star marks what is adsorbed. Each fragment is alone in its cell on a clean face, where a film that grows is crowded and rough. Energies are electronic, with no zero-point energy unless they say so. The slab is Mo28Si56, with its lowest 42 atoms held, in a cell of 1.25 nm² by 22.5 Å, with a dipole correction. Its k-mesh is 2×2 shifted for structures and 3×3 for energies, which are extrapolated from a Gaussian smearing of 0.2 eV. Each energy had a search for lower electronic states. rev-vdW-DF2's also tested for a magnet, and the other methods have spin only where it found one. Free molecules and solids were relaxed in rev-vdW-DF2 too, in cells and meshes of their own, and each method has one cutoff for them and the slab. Atoms count as bonded within 1.22 times the sum of their covalent radii plus 0.1 Å, and hollows of different stacking aren't told apart. Wavenumbers are with the slab held still, so by the reduced mass the stretch of a bond to one of its atoms is too low, by up to about half where that atom is much the lighter.", "search": "The learned potential PET-MAD relaxed 40 starts, which were made by docking it at random sites. It then tried 16 changes to the lowest. Another learned potential relaxed 48 more starts. DFT relaxed 3 of the proposed structures.", "known_errors": ["Against 9 binding energies of H, O and small molecules on Ru, Rh and Ir, derived from measurements, the mean absolute error was 0.33 eV (29% of the mean size) in rev-vdW-DF2, 0.49 (43%) in r²SCAN+rVV10, 0.33 (29%) in optB88-vdW and 0.29 (25%) in RPBE. In rev-vdW-DF2, all of them were too strong. RPBE's error is mostly that of NH₃ and two alkanes, which it binds too weakly or not at all. In rev-vdW-DF2, 7 differences between them of over 0.2 eV (0.61 on average) were 25% off, and 100% had the right sign. So rev-vdW-DF2 missed our pass mark (0.2 eV and 25%, with differences under 50% off and 85% right in sign). Trends between faces are barely tested. No measured case had a halogen, a precursor or a large ligand, or was on Mo or a compound.", "In all 26 whole reactions that were checked against tabulated enthalpies (of metal halides, carbonyls and RuO₄), all four methods put the way from the gaseous precursor to the film too far uphill, by a mean 1.6 to 1.9 eV a molecule (47% to 57% of the mean size). Their spread doesn't show this error, and how it's shared among the steps is unknown.", "A random 75 early fragments were searched again, about three times as hard and from another seed. In rev-vdW-DF2 that found a state over 0.1 eV lower (3% of a mean formation energy) in 6 of them, by at most 0.8 eV. The larger ones among them had had about 50 to 65 starts on PET-MAD, where later ones have 112."], "first_starts_that_became_something_else_on_PET-MAD": {"Mo* + F*": 1}, "formation_energy_eV": {"reaction": "Mo(solid) + HF(g) → MoF* + 0.5 H2(g)", "rev-vdW-DF2": 0.03, "r²SCAN+rVV10": 0.05, "optB88-vdW": -0.14, "RPBE": 0.04, "range": "0.19 eV, of values near zero (0.19 eV without RPBE)", "signs": "differ"}, "in_rev-vdW-DF2": {"bonded": "Mo to 2 Mo and 2 Si", "bonds_to_the_slab_Å": {"Mo1–Si(s)": [2.36, 2.43], "Mo1–Mo(s)": [2.43, 3.44]}, "own_bonds_Å": {"Mo1–F2": 1.9}, "bader_charge_e": -0.06, "bader_charges_e": {"Mo1": 0.6, "F2": -0.66}, "work_function_eV": {"clean": 4.45, "with_it": 5.03}, "d_band_centre_of_the_bonded_atoms_when_clean_eV": -0.11, "largest_move_of_a_slab_atom_Å": 0.27, "wavenumbers_cm-1": "68 75 160 195 219 608", "poses_and_their_eV_above_it_on_the_structures_mesh": [["Mo to 2 Mo and 2 Si", 0.0], ["Mo to 2 Mo and 2 Si", 0.02]], "structure_Å": "Mo1 0.00 0.00 1.77; F2 -0.68 0.04 3.54; Si(s) 0.31 1.50 -0.03; Si(s) 1.23 -1.39 0.21; Mo(s) -1.43 -0.74 -0.06; Mo(s) 2.80 0.78 -0.07"}, "run_times": ["a search for a fragment's poses with the learned potential PET-MAD (86 atoms): 173 s on 16 vCPUs (AMD EPYC).", "relaxations with a learned potential, and not DFT (86 atoms): 5 s on one shared H100.", "rev-vdW-DF2 relaxation of a slab, 4 runs (84 to 86 atoms): 23 to 376 s each on 16 vCPUs (AMD EPYC, Intel Xeon).", "rev-vdW-DF2 single point on a slab, with a search for lower electronic states, 3 runs (84 to 86 atoms): 35 to 1,163 s each on 16 vCPUs (AMD EPYC, Intel Xeon).", "r²SCAN+rVV10 single point on a slab, with a search for lower electronic states, 2 runs (84 to 86 atoms): 123 to 251 s each on 16 vCPUs (AMD EPYC, Intel Xeon).", "optB88-vdW single point on a slab, with a search for lower electronic states, 2 runs (84 to 86 atoms): 63 to 79 s each on 16 vCPUs (Intel Xeon).", "RPBE single point on a slab, with a search for lower electronic states, 2 runs (84 to 86 atoms): 101 to 110 s each on 16 vCPUs (Intel Xeon).", "rev-vdW-DF2 force constants of an adsorbate by finite differences in the DFT code (86 atoms): 297 s on 16 vCPUs (Intel Xeon)."]}